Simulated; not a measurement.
{"formula": "ScIn", "space_group": "P4/mmm", "property": "optical response and colour of a metal", "method": {"name": "r²SCAN", "program": "dft", "known_error": "In our tests on 21 metals, its reflectance near 633 nm missed the measured one by 4 percentage points in the median, but by 19 to 28 in copper, TiN and AuAl₂, and in an earlier test by 38 in VN."}, "notes": ["The spectrum is that of independent particles, without local fields or spin–orbit coupling. The free electrons' damping isn't calculated, but taken as 0.1 eV. The transitions between bands are smeared by 0.1 eV, and their lifetimes, which would smooth peaks and dips, are left out.", "A reflectance is a flat surface's at normal incidence, and the colour is that of its mirror reflection in daylight. They and ε are means over polarisations. The film is free-standing and has that mean ε, and the sunlight is AM1.5G. The sphere is far smaller than the wavelength, and a value for a range is a mean over photon energy. The dip is the lowest clear local minimum from 390 to 750 nm, and its place is only rough.", "These are the figures of the magnetic order that is given, and can change much with that order. The plasma energy and colour can be far off if the moments are false.", "The lowest plasmon is taken as the first energy at which ε₁ rises through zero with an ε₂ under 2, or under 5 if that zero is sharp. The strongest peak of energy loss can lie far higher. Over 8 eV ε₁ often grazes zero, so the plasmon can be many eV wide, and another zero could have counted. Its energy hasn't been tested against measurement.", "The remaining notes are on the crystal's structure and ground state.", "r²SCAN can give a metal moments that are too large, or that the real one lacks, and can choose the wrong order."], "caution": "The crystal's structure or ground state is in some doubt; see the notes after the results.", "structure": {"cell": {"a": 3.195, "c": 4.365}, "sites": [["Sc", "1a", 0, 0, 0], ["In", "1d", 0.5, 0.5, 0.5]], "relaxed_in": "r²SCAN", "starting_structure": "a calculated one from the Materials Project"}, "values": {"unscreened_plasma_energy_of_free_electrons_eV": 4.05, "least_unscreened_plasma_energy_over_polarisations_eV": 3.81, "polarisation_of_plasmon_and_onset": "none, as they are those of the mean ε", "lowest_plasmon_eV": 13.07, "interband_onset_eV": null, "reflectance_percent": {"450 nm": 50, "550 nm": 48, "633 nm": 45, "650 nm": 45}, "permittivity_at_633_nm": {"ε1": 5.5, "ε2": 16}, "dip_in_reflectance": {"wavelength_nm": 650, "reflectance_percent": 45}, "interband_ε2": {"0.5 eV": 36, "0.75 eV": 26, "1 eV": 27, "1.25 eV": 14, "1.5 eV": 16, "2 eV": 16, "3 eV": 14, "5 eV": 11}, "colour_CIELAB": {"L*": 75, "a*": -1, "b*": -2, "C*": 2}, "sunlight_absorbed_by_an_opaque_piece_percent": 47, "daylight_through_a_10_nm_film_percent": 26, "width_of_hyperbolic_range_eV": 0.0, "absorption_of_a_small_sphere_in_water_um2_per_um3": {"400 to 700 nm": 15, "700 to 1350 nm": 7.4}, "mean_interband_ε2_from_800_to_2500_nm": 23}, "ground_state": {"method": "r²SCAN", "program": "dft", "energy_above_hull_meV_per_atom": 0, "magnetic_order": "antiferromagnetic"}, "notes_on_the_results": {"notes": ["The free electrons' plasma energy is 4.05 eV (4.2 across c and 3.8 along c). The mean ε₁ first rises through zero at 1.31 eV, but with an ε₂ of 15 that is too damped to count as a plasmon. The lowest zero that is sharp, or has little loss, is the plasmon at 13.07 eV.", "Up to 8 eV, the mean ε₂ of the transitions between bands has local peaks of 13 at 4.6 eV and 3.7 at 7.3 eV. It is already over 1 at 0.3 eV, the lowest energy that is looked at, so no onset is given. A clear window, in which it stays under 1 just above the plasmon, is looked for only where the plasmon lies under 5 eV.", "Between 0.5 and 5 eV, a small sphere of it in water absorbs with its most prominent peak at 3.70 eV, where its cross-section for each volume is 37 μm² per μm³ and ε is −0.45 + 9.5i for the polarisation that absorbs most. The sphere's plasmon needs ε₁ near −3.5 and a small ε₂.", "From 4.44 eV to 5.34 eV, ε₁ is negative for one polarisation and positive for another, and that is the widest of several such stretches. But to count as hyperbolic it has to be larger in size than ε₂ in both, and no such range is 0.05 eV wide. Within that stretch it comes nearest at 4.72 eV, where ε is −5.1 + 14i across c and 2.4 + 9.7i along c.", "The remaining notes are on the crystal's structure and ground state.", "Learned potentials relaxed some other structures of this formula and put them higher, and DFT didn't calculate them, so one may still be lower."]}, "run_times": {"this_property": ["r²SCAN single point with independent-particle optics (4 atoms, 2,560 k-points, 36 empty bands, k·p interpolation between the k-points, spin-polarised): 32 min on 4 vCPUs (AMD EPYC)."]}}